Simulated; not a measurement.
{"formula": "PtSnS3", "space_group": "Pnma", "property": "relaxed structure and formation energy", "method": {"name": "r²SCAN+rVV10", "program": "dft", "known_error": "On crystals of molecules or chains in our tests, it missed measured formation enthalpies by 0.07 eV per atom and volumes by 3% on average. Its competing phases and elements may have used any of our builds. Put on one zero, their energies agreed within 0.13 meV per atom in nine of ten, but about one magnetic run in fifty ended in another state."}, "notes": ["A learned potential took the relaxation's first steps, and DFT finished it. No distortion of lower symmetry was looked for, except any that an order of spins or orbitals brings, so the crystal may be unstable against one.", "The values with spin–orbit coupling rest on a further run, with no atom moved. All the others leave it out.", "The hull is built from a list of measured and predicted phases of these elements, in the same method. Most of those were relaxed by a learned potential and then loosely by DFT, which in a few left the potential's cell as it was.", "In our tests the cohesive energies of 22 transition metals missed by 0.4 eV per atom on average, and a compound carries its elements' errors in proportion.", "A label such as S1 counts that element's sites, in the structure's order.", "The formation energy is relative to fcc Pt, grey Sn and orthorhombic S₈.", "Our list of phases has no other structure of this formula, so none was compared."], "caution": "Some of these results are doubtful; see the notes after them.", "values": {"formation_energy_eV_per_atom": -0.441, "energy_above_hull_meV_per_atom": 101, "cohesive_energy_eV_per_atom": 4.2, "band_gap_eV": 0.0, "states_at_fermi_level_per_eV_per_atom": 0.07, "unenhanced_sommerfeld_coefficient_mJ_per_K2_per_mol_of_atoms": 0.15, "density_g_per_cm3": 6.58, "volume_Å3_per_atom": 20.68, "magnetic_order": "none", "formation_energy_with_spin_orbit_eV_per_atom": -0.439, "band_gap_with_spin_orbit_eV": 0.0, "states_at_fermi_level_with_spin_orbit_per_eV_per_atom": 0.06, "dimensions_of_bonding": 1, "is_polar": false, "nearest_neighbours_Å": {"Pt–S": 2.38, "Sn–S": 2.6}, "neighbours": {"Pt": "6 S (1 at 2.38, 3 at 2.40 and 2 at 2.41 Å) [PtS₆ octahedron, angles 81 to 99°]", "Sn": "6 S at 2.60 to 3.24 Å [2 more S at 3.49 Å]", "S1": "3 Pt (1 at 2.40 and 2 at 2.41 Å) and 1 Sn at 3.03 Å", "S2": "2 Pt at 2.40 Å (99° apart) and 3 Sn (1 at 2.76 and 2 at 3.24 Å)", "S3": "1 Pt at 2.38 Å and 2 Sn at 2.60 Å"}, "shortest_distances_of_other_pairs_Å": {"Pt–Pt": 3.57, "Sn–Sn": 3.66, "Pt–Sn": 3.78}, "lowest_mixture_of_other_formulas": [{"formula": "PtSn2S6", "space_group": "P-31m", "share_of_atoms": 0.72, "formation_energy_eV_per_atom": -0.524, "structure_is_from": "our own calculations"}, {"formula": "PtS", "space_group": "P4_2/mmc", "share_of_atoms": 0.16, "formation_energy_eV_per_atom": -0.518, "structure_is_from": "the Materials Project"}, {"formula": "PtSnS", "space_group": "Pca2_1", "share_of_atoms": 0.12, "formation_energy_eV_per_atom": -0.681, "structure_is_by_analogy": true}], "energy_above_that_mixture_meV_per_atom": 101}, "structure": {"cell": {"a": 8.565, "b": 3.661, "c": 13.193}, "sites": [["Pt", "4c", 0.1607, 0.25, 0.0513], ["Sn", "4c", -0.0009, 0.25, 0.6698], ["S", "4c", 0.006, 0.25, 0.8993], ["S", "4c", 0.1792, 0.25, 0.4966], ["S", "4c", 0.2936, 0.25, 0.2096]], "relaxed_in": "r²SCAN+rVV10", "before_relaxation": {"source": "a calculated one from the Open Quantum Materials Database", "space_group": "Pnma", "cell": {"a": 8.85, "b": 3.691, "c": 13.307}, "sites": [["Pt", "4c", 0.1576, 0.25, 0.0508], ["Sn", "4c", 0.0109, 0.25, 0.6681], ["S", "4c", 0.0041, 0.25, 0.9005], ["S", "4c", 0.1864, 0.25, 0.4966], ["S", "4c", 0.2872, 0.25, 0.2088]]}}, "notes_on_the_results": {"notes": ["The states at the Fermi level are averaged over about 0.1 eV. Its bands overlap so little that this average may be what gives it most of them, so they and the Sommerfeld coefficient are only rough.", "Through its 6 S, Pt shares edges with 4 Pt and 3 Sn, and corners with 5 Sn. Through its 6 S, Sn shares edges with 3 Pt and 4 Sn, and corners with 5 Pt.", "The strongest bonds, judged by their lengths, form chains, and the shortest contact between those is Sn–S at 3.03 Å.", "No lower state came from starting with parallel spins.", "It has no gap, as the valence and conduction bands overlap, by at least 0.05 eV.", "With spin–orbit coupling it has no gap, as the valence and conduction bands overlap by at least 0.02 eV. Without it there is none, as they overlap by at least 0.05 eV. The two overlaps come from different k-points, so a change in them needn't all be the coupling's.", "Its bands, in r²SCAN+rVV10, touch or overlap only slightly, and that functional can close a real gap."]}, "run_times": {"relaxation_and_ground_state": ["The learned potential PET-MAD, first guess at the structure, which DFT may not use (20 atoms): 13 s on 4 vCPUs (AMD EPYC).", "r²SCAN+rVV10 single point (20 atoms, 24 k-points, spin-polarised): 24 s on 4 vCPUs (AMD EPYC).", "r²SCAN+rVV10 single point, 3 runs (20 atoms, 84 k-points, light settings): from 9 s to 13 s (spin-polarised) on 16 vCPUs (AMD EPYC), summing to 33 s.", "r²SCAN+rVV10 relaxation, 3 runs (20 atoms): from 18 s (48 k-points, 9 steps) to 21 s (84 k-points, 6 steps) on 16 vCPUs (AMD EPYC), summing to 57 s.", "r²SCAN+rVV10 single point with band energies, 3 runs (20 atoms, 165 k-points): from 13 s (bands at 17 k-points) to 22 s (bands at 133 k-points) on 16 vCPUs (AMD EPYC), summing to 49 s.", "r²SCAN+rVV10 single point with density of states (20 atoms, 64 k-points, 512-point k-mesh for the density of states): 17 s on 16 vCPUs (AMD EPYC).", "r²SCAN+rVV10+SOC single point with density of states (20 atoms, 64 k-points, 512-point k-mesh for the density of states): 6.1 min on 16 vCPUs (AMD EPYC).", "r²SCAN+rVV10+SOC single point with band energies (20 atoms, 64 k-points, bands at 15 k-points): 24 s on 16 vCPUs (AMD EPYC).", "Together these used 2.5 vCPU-hours."]}}